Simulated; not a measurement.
{"formula": "Na4MgGe2Se6", "space_group": "C2", "property": "large polarons", "method": {"name": "r²SCAN, by Fröhlich's model and Feynman's solution of it, from the band masses, the Born charges and the vibrations at Γ", "program": "dft", "known_error": "In our tests on six simple semiconductors and halides, the electrons' coupling lay within 20% of the value that follows from measurements in five (listed by Devreese, arXiv:cond-mat/0004497) and was half of it in CuCl (whose measured phonon we took from memory), and holes, edges of d or f bands and compounds of Pb, Bi or Po weren't tested."}, "notes": ["Spin–orbit coupling is left out. Where an edge is made of the levels of Se, other than s levels, it can change that carrier's mass severalfold, and the other values change with the mass.", "Masses are in electron masses, at the polar phonons' energy from each band edge, and α is the Fröhlich coupling. The model leaves out short-range forces, which can trap a carrier whatever its α.", "Here k is in the reciprocal vectors of the cell that is given.", "The remaining notes are on the crystal's structure and ground state.", "The gap in r²SCAN is typically 20 to 30% too narrow, by our tests."], "values": {"electron_frohlich_coupling": 2.16, "electron_polaron_binding_meV": 59, "electron_polaron_mass_m_e": 1.2, "hole_frohlich_coupling": 2.87, "hole_polaron_binding_meV": 79, "hole_polaron_mass_m_e": 2.7, "mean_longitudinal_polar_phonon_meV": 27}, "structure": {"cell": {"a": 7.74, "b": 11.987, "c": 7.103, "beta": 106.85}, "sites": [["Na", "2a", 0, 0, 0], ["Na", "2a", 0, 0.3093, 0], ["Na", "2a", 0, 0.6753, 0], ["Na", "2b", 0, 0.8465, 0.5], ["Mg", "2b", 0, 0.485, 0.5], ["Ge", "4c", 0.1627, 0.1617, 0.5562], ["Se", "4c", 0.2255, 0.504, 0.2507], ["Se", "4c", 0.2292, 0.6507, 0.7207], ["Se", "4c", 0.2326, 0.3313, 0.7354]], "relaxed_in": "r²SCAN", "starting_structure": "a calculated one from the Materials Project"}, "ground_state": {"method": "r²SCAN", "program": "dft", "energy_above_hull_meV_per_atom": 0, "magnetic_order": "none"}, "notes_on_the_results": {"notes": ["ε∞ is 5.09 and ε₀ is 10.7, and 1/ε∞ − 1/ε₀, as a mean over directions, is 0.103. The longitudinal polar modes that screen most lie between 17 and 38 meV.", "Electrons, at a point near k = (0.15, 0, 0.38): the conductivity mass is 0.72, and α uses ⟨√m⟩² = 0.83. Summed over the polar modes, α is 2.16, and with a mean phonon of 27 meV the length √(ħ/2mω) is 13.1 Å. The polaron is bound by 59.0 meV, and its mass is 1.2. With the band's anisotropy, the coupling is taken to add to the polaron's mass as α = 2.56 would in a round band. By direction and band, the masses run from about 0.49 to 3.1 or more, so one mass stands for them only roughly.", "Holes, at a point near k = (0.28, 0, 0.19): the conductivity mass is 1.2, and α uses ⟨√m⟩² = 1.5. Summed over the polar modes, α is 2.87, and with a mean phonon of 26 meV the length √(ħ/2mω) is 9.9 Å. The polaron is bound by 78.8 meV, and its mass is 2.7. With the band's anisotropy, the coupling is taken to add to the polaron's mass as α = 3.59 would in a round band. By direction and band, the masses run from about 0.62 to 5.3 or more, so one mass stands for them only roughly."]}, "run_times": {"this_property": ["r²SCAN DFPT Γ-point phonons, permittivity and Born charges with their ground state (13 atoms, 48 k-points, further k-points of its own for the field's response): 69 s on 16 vCPUs (AMD EPYC).", "r²SCAN single point with band energies, 2 runs (13 atoms, 30 k-points, bands at 197 k-points): 27 to 35 s each on 16 vCPUs (AMD EPYC).", "r²SCAN single point with band energies, 2 runs (13 atoms, 30 k-points, bands at 1 k-point): 12 s each on 4 vCPUs (AMD EPYC).", "Together these used 37 vCPU-minutes."]}}